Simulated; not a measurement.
{"material": "amorphous Ta₉₅Zr₅ oxide", "family": "amorphous high-κ oxides", "design": {"base": "Ta", "second": "Zr", "second_percent": 5, "third": null, "third_percent": 0, "fourth": null, "fourth_percent": 0, "nitrogen": 0}, "nominal_atomic_percent": {"O": 71.22, "Ta": 27.34, "Zr": 1.44}, "method": "One cell of this glass, which learned potentials quenched from the melt and DFT then relaxed. One cell's values scatter about the glass's. Springs kept the hot anions from pairing. So fast a quench leaves more disorder than a real glass has, and the composition may really crystallise or unmix. VASP then calculated the cells in r²SCAN+rVV10 at one k-point, without spin. A cell counts as relaxed if no force is over 0.15 eV/Å. A learned potential proposes how the ions follow a strain or a field, and directions in which it slides are pinned. That can leave one cell's modulus a fifth too high. The moduli are Voigt's averages, an upper bound. Neighbours are counted within 1.32 times the cation's usual distance to its three nearest anions, and their means are over the cations. The mean bond length averages each kind of bond's median. The formation energy is from the elements' crystals and molecules, whose runs had their own cutoff and k-meshes, with no correction. The electrons' responses are plain r²SCAN's. The spectrum is of independent electrons on a finer mesh, with the empty bands raised by HSE06's shift. Tauc's line is fitted where α is 30,000 to 200,000 per cm, and no gap is given where it ends well below the cells' lowest transitions. The index is at 633 nm, from ε∞ in a finite field, with that spectrum's dispersion.", "check_against_measurements": {"summary": "Against measurements on dense films and bulk glasses of oxides and oxynitrides, this method's mean error, and its root-mean-square error in a change, were: density 1% low and 5% (45 cases); Young's modulus 18% low and 21% (29 cases); index 1% high and 3% (34 cases); dielectric constant κ 3% low and 37% (76 cases); Tauc gap 13% low and 23% (31 cases, and 1 with no value). Over amorphous materials of all sorts, they were 1% high and 2% for 50 bond lengths, and 1% high and 13% for 53 coordination numbers. No formation energy or thermal conductivity was compared.", "properties": {"density": {"bar": "met", "least_change_taken_as_resolved": "12%"}, "Young's modulus": {"bar": "missed, with an error in a change of 21% (23% among films), against a bar of 11% and 64% for predicting no change", "least_change_taken_as_resolved": "26%"}, "refractive index": {"bar": "missed, with an error in a change of 4.1% among films, against a bar of 3.5% and 19% for predicting no change", "least_change_taken_as_resolved": "7%"}, "dielectric constant κ": {"bar": "missed, with an error in a change of 37% (45% among films), against a bar of 15% and 90% for predicting no change", "least_change_taken_as_resolved": "57%"}, "Tauc gap": {"bar": "missed, with an error in a change of 23%, against a bar of 9% and 39% for predicting no change", "least_change_taken_as_resolved": "26%"}, "mean bond length": {"bar": "missed, with an error in a change of 2.7% among films, against a bar of 2% and 22% for predicting no change", "least_change_taken_as_resolved": "4%"}, "mean coordination number": {"bar": "missed, with an error in a change of 13% (15% among films), against a bar of 10% and 69% for predicting no change", "least_change_taken_as_resolved": "17%"}}}, "atoms_in_the_cell": {"O": 72, "Ta": 28, "Zr": 1}, "density_g_per_cm3": 7.425, "youngs_modulus_gpa": 104.013, "mean_coordination": 5.655, "mean_bond_length_angstrom": 1.958, "formation_energy_ev_per_atom": -3.047, "bulk_modulus_gpa": 73.111, "shear_modulus_gpa": 41.181, "failures": [], "structure_from_the_learned_potential": {"cubic_cell_side_angstrom": 11.241, "positions_angstrom": {"O": [[10.052, 1.909, 2.926], [7.916, 8.314, 4.249], [8.335, 1.883, 4.938], [7.481, 6.734, 10.697], [5.107, 9.439, 1.825], [3.375, 7.505, 3.891], [10.651, 4.343, 2.39], [9.751, 3.164, 7.62], [6.814, 2.746, 2.792], [10.33, 3.168, 10.94], [1.815, 10.815, 10.177], [8.828, 6.395, 2.646], [2.459, 2.288, 6.975], [4.474, 8.33, 6.294], [2.475, 8.9, 1.243], [1.872, 1.818, 4.349], [7.211, 10.805, 10.092], [5.553, 10.919, 8.053], [6.092, 4.974, 3.894], [2.7, 10.114, 3.411], [7.408, 6.507, 5.796], [6.614, 2.195, 8.935], [9.54, 5.195, 9.463], [5.201, 2.223, 6.461], [7.375, 3.988, 6.724], [10.679, 6.803, 11.175], [2.323, 6.361, 0.919], [1.152, 5.42, 4.117], [1.397, 8.259, 10.198], [11.012, 0.466, 5.99], [8.545, 0.816, 1.173], [10.811, 3.117, 5.235], [4.45, 10.603, 10.752], [7.806, 9.42, 1.362], [6.309, 0.221, 2.585], [11.125, 9.378, 8.304], [9.05, 7.421, 8.074], [4.461, 7.99, 11.019], [4.554, 1.806, 3.746], [3.782, 5.305, 2.69], [6.118, 7.396, 2.779], [7.29, 9.128, 6.744], [8.793, 4.692, 4.427], [0.635, 1.068, 1.249], [1.597, 3.583, 1.193], [4.394, 3.251, 1.372], [4.146, 4.158, 7.647], [0.152, 9.567, 0.889], [6.064, 4.924, 9.108], [0.311, 10.951, 3.447], [3.827, 6.548, 9.022], [9.487, 8.918, 10.406], [0.897, 4.864, 8.486], [5.753, 1.29, 0.255], [0.762, 2.236, 9.238], [3.698, 9.211, 8.568], [2.982, 4.341, 10.117], [2.665, 5.946, 6.413], [8.233, 10.778, 3.735], [1.753, 9.051, 5.752], [4.905, 5.758, 0.477], [5.389, 9.677, 4.344], [3.628, 11.197, 5.707], [3.723, 3.922, 4.737], [0.141, 7.288, 2.583], [1.672, 11.05, 7.612], [10.046, 6.742, 5.203], [10.028, 9.23, 5.898], [10.147, 0.109, 10.339], [3.896, 1.537, 9.298], [3.065, 0.539, 1.593], [6.113, 7.923, 8.885]], "Ta": [[5.949, 3.468, 7.743], [1.464, 10.699, 1.999], [3.553, 9.39, 4.883], [8.033, 1.256, 2.991], [11.094, 2.809, 1.34], [0.088, 1.436, 4.439], [5.615, 6.461, 10.057], [8.693, 7.901, 6.233], [2.182, 1.301, 8.529], [5.586, 9.099, 7.558], [8.551, 10.522, 0.038], [8.98, 3.387, 5.744], [9.151, 6.988, 9.935], [5.624, 0.731, 9.659], [3.629, 1.8, 5.434], [5.065, 3.538, 3.126], [0.086, 9.955, 10.081], [2.878, 5.685, 4.523], [0.858, 7.601, 0.887], [2.814, 5.26, 8.219], [10.722, 3.752, 9.064], [7.38, 6.343, 3.895], [3.149, 4.533, 0.694], [0.38, 9.97, 6.565], [4.822, 0.041, 1.343], [3.162, 9.172, 10.256], [6.848, 9.483, 3.127], [10.443, 5.882, 3.556]], "Zr": [[4.248, 7.428, 1.822]]}}, "structure_relaxed_by_dft": {"cubic_cell_side_angstrom": 11.216, "positions_angstrom": {"O": [[10.032, 1.92, 2.931], [7.92, 8.272, 4.238], [8.362, 1.855, 4.944], [7.462, 6.714, 10.717], [5.077, 9.443, 1.832], [3.402, 7.478, 3.878], [10.629, 4.347, 2.37], [9.719, 3.137, 7.59], [6.808, 2.733, 2.811], [10.272, 3.157, 10.904], [1.806, 10.82, 10.116], [8.839, 6.404, 2.628], [2.467, 2.255, 6.957], [4.447, 8.302, 6.308], [2.464, 8.883, 1.234], [1.871, 1.826, 4.334], [7.191, 10.773, 10.089], [5.551, 10.932, 8.055], [6.053, 4.979, 3.869], [2.73, 10.104, 3.376], [7.374, 6.49, 5.794], [6.598, 2.21, 8.952], [9.491, 5.173, 9.433], [5.213, 2.207, 6.425], [7.35, 3.978, 6.671], [10.66, 6.765, 11.153], [2.308, 6.339, 0.927], [1.165, 5.398, 4.091], [1.382, 8.267, 10.187], [10.958, 0.523, 6.011], [8.555, 0.81, 1.187], [10.81, 3.183, 5.201], [4.43, 10.605, 10.788], [7.801, 9.382, 1.364], [6.319, 0.21, 2.625], [11.086, 9.374, 8.242], [9.029, 7.413, 8.064], [4.475, 7.987, 11.0], [4.51, 1.756, 3.675], [3.774, 5.266, 2.666], [6.126, 7.392, 2.744], [7.277, 9.12, 6.725], [8.756, 4.687, 4.384], [0.574, 1.043, 1.259], [1.582, 3.548, 1.17], [4.381, 3.22, 1.348], [4.125, 4.128, 7.645], [0.137, 9.554, 0.888], [6.071, 4.959, 9.033], [0.312, 10.926, 3.493], [3.826, 6.539, 8.991], [9.48, 8.891, 10.384], [0.87, 4.857, 8.467], [5.76, 1.29, 0.315], [0.747, 2.213, 9.199], [3.704, 9.228, 8.573], [2.947, 4.335, 10.079], [2.666, 5.931, 6.382], [8.247, 10.732, 3.745], [1.745, 9.032, 5.69], [4.88, 5.735, 0.458], [5.398, 9.623, 4.356], [3.642, 11.153, 5.69], [3.74, 3.883, 4.732], [0.136, 7.298, 2.614], [1.686, 11.005, 7.553], [10.027, 6.684, 5.242], [9.997, 9.218, 5.832], [10.114, 0.111, 10.294], [3.89, 1.54, 9.296], [2.994, 0.571, 1.552], [6.116, 7.949, 8.886]], "Ta": [[5.94, 3.457, 7.723], [1.438, 10.677, 2.007], [3.549, 9.344, 4.87], [8.032, 1.237, 3.007], [11.048, 2.802, 1.328], [0.08, 1.467, 4.442], [5.615, 6.464, 10.028], [8.674, 7.884, 6.221], [2.177, 1.263, 8.53], [5.574, 9.111, 7.546], [8.547, 10.493, 0.045], [8.969, 3.388, 5.735], [9.123, 6.957, 9.923], [5.614, 0.74, 9.687], [3.63, 1.786, 5.422], [5.053, 3.514, 3.106], [0.079, 9.926, 10.022], [2.895, 5.653, 4.507], [0.84, 7.583, 0.905], [2.798, 5.251, 8.199], [10.687, 3.731, 9.043], [7.389, 6.311, 3.889], [3.137, 4.518, 0.684], [0.365, 9.973, 6.497], [4.782, 0.088, 1.423], [3.157, 9.178, 10.265], [6.844, 9.447, 3.117], [10.429, 5.856, 3.569]], "Zr": [[4.261, 7.411, 1.813]]}}, "run_times": ["melt and quench on the learned potential PET-MAD-S 1.6 (with VASP's single points, to correct its pressure), 6 runs (97 to 101 atoms): 3,800 to 7,905 s each on 4 vCPUs (AMD EPYC, Intel Xeon).", "r²SCAN+rVV10 relaxation in VASP, 6 runs (97 to 101 atoms): 589 to 2,850 s each on 16 vCPUs (AMD EPYC).", "r²SCAN response to a field in VASP, 4 runs (97 to 101 atoms): 1,577 to 2,350 s each on 16 vCPUs (AMD EPYC, Intel Xeon).", "r²SCAN+rVV10 force constants in VASP, 4 runs (97 to 101 atoms): 547 to 622 s each on 16 vCPUs (AMD EPYC, Intel Xeon).", "r²SCAN+rVV10 elastic constants in VASP, 6 runs (97 to 101 atoms): 832 to 1,619 s each on 16 vCPUs (AMD EPYC, Intel Xeon).", "HSE06 levels in VASP, 4 runs (97 to 101 atoms): 221 to 352 s each on 16 vCPUs (AMD EPYC, Intel Xeon).", "r²SCAN optical spectrum in VASP, 4 runs (97 to 101 atoms): 411 to 1,029 s each on 16 vCPUs (AMD EPYC, Intel Xeon).", "r²SCAN response to a field in VASP (again, by damped steps, as the Born charges had missed their sum rule) (97 atoms): 4,244 s on 16 vCPUs (AMD EPYC)."]}